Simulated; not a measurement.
{"formula": "DyCrO4", "space_group": "I4_122", "property": "band gap and magnetic moments under pressure", "method": {"name": "r²SCAN+U (U = 1 eV on Cr), from cells of slightly less and more volume with the shape and atoms relaxed, at 0 K", "program": "our DFT code", "known_error": "In our tests of r²SCAN on nine mostly stiff crystals without moments, the gap's dE/d ln V was on average 1.0 eV from the measured one and its dE/dP 7 meV per GPa, though a soft crystal's error per GPa can be many times that, and those tests say nothing of a magnet's slopes; none of those tests used our PAW files with 4f in the core."}, "notes": ["With 4f held in the core, the band edges are those of the other electrons, and the real crystal may have a 4f level between them.", "The remaining notes are on the crystal's structure and ground state.", "Dy is calculated as trivalent, with its 4f electrons held in the core, so their moment and levels are left out. Its PAW file is pslibrary's, regenerated with an added f projector that was set by agreement with VASP.", "r²SCAN+U can choose the wrong magnetic order, or give one to a crystal that really has none.", "With a U, an order of the d orbitals can distort a crystal far more than it really does."], "caution": "Some of these results are doubtful; see the notes after them.", "structure": {"cell": {"a": 7.106, "c": 6.232}, "sites": [["Dy", "4a", 0, 0, 0], ["Cr", "4b", 0, 0, 0.5], ["O", "16g", 0.005, 0.6829, 0.9243]], "relaxed_in": "r²SCAN+U (U = 1 eV on Cr)", "starting_structure": "a measured one from the Crystallography Open Database"}, "values": {"gap_slope_with_pressure_meV_per_GPa": 1.9, "gap_slope_with_log_volume_eV": -0.26, "least_direct_gap_slope_with_log_volume_eV": 0.2, "log_moment_slope_with_log_volume": 0.38, "hydrostatic_bulk_modulus_GPa": 141}, "ground_state": {"method": "r²SCAN+U", "program": "our DFT code", "energy_above_hull_meV_per_atom": 0, "band_gap_eV": 0.39, "magnetic_order_without_4f_moments": "ferromagnetic"}, "notes_on_the_results": {"notes": ["With 1% less and more volume (steps of 0.01 in ln V), and the shape and atoms relaxed, in the same magnetic order, the pressure changes by +1.45 and −1.37 GPa, which is a bulk modulus of 141 GPa. Each 1% of volume changes a by 0.40% and c by 0.20%.", "The r²SCAN+U gap changes by +3 meV when squeezed and by −3 meV when stretched, so dE/d ln V is −0.26 eV and dE/dP is 1.9 meV per GPa.", "The least direct gap changes by −2 meV when squeezed and by +2 meV when stretched, so its dE/d ln V is 0.20 eV and its dE/dP is −1.4 meV per GPa.", "The integral of the spin density's size, which is 0.21 μB per atom, changes by −0.38% when squeezed and by +0.38% when stretched, so d ln m/d ln V is 0.38. The net moment doesn't change.", "A slope of under 1 eV in the volume is within the method's error, so even its sign is unsure.", "The remaining notes are on the crystal's structure and ground state.", "The crystal's structure is within 0.1 Å of space group I4_1/amd.", "The crystal's relaxation began in space group Imma with 12 atoms in the primitive cell, and didn't keep that symmetry.", "In our tests on oxides of tetravalent or pentavalent Cr, so narrow a gap in r²SCAN with a U was typically a quarter of HSE06's. So it may be several times too narrow, though the only one that we could set against measurement was too wide."]}, "run_times": {"this_property": ["Our DFT code, r²SCAN+U relaxation in a fixed cell, 6 runs (12 atoms, 256 k-points, spin-polarised): from 16 s (1 step) to 42 s (5 steps) on 16 vCPUs (AMD EPYC), summing to 3.1 min.", "Our DFT code, r²SCAN+U single point with band energies, 3 runs (12 atoms, 256 k-points, bands at 47 k-points, spin-polarised): 19 to 23 s each on 16 vCPUs (AMD EPYC), summing to 63 s.", "Together these used 66 vCPU-minutes."]}}